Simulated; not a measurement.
{"formula": "KSr2NbO5", "space_group": "Immm", "property": "refractive index and optical absorption", "method": {"name": "r²SCAN by independent particles, moved to HSE06's gap, without excitons, local fields, phonons or spin–orbit coupling", "program": "dft", "known_error": "In our tests on 54 crystals with direct gaps over 1.2 eV, it missed the refractive index measured below the gap by 3% on average, while Abbe numbers were about a quarter too high, and absorption near the edge was often only half the measured."}, "notes": ["The onsets share the error of HSE06's gap. In our tests on 35 oxides of early transition metals to which it gave over 4 eV, HSE06's gap was always wider than the measured one, mostly an edge of absorption, by 1.0 eV on average.", "The remaining notes are on the crystal's structure and ground state.", "In a wide-gap oxide of Ti, V, Nb, Ta, Mo or W, the gap in r²SCAN is typically 0 to 15% below the measured edge of absorption, by our tests."], "structure": {"cell": {"a": 4.005, "b": 6.181, "c": 11.518}, "sites": [["K", "2a", 0, 0, 0], ["Sr", "4j", 0.5, 0, 0.2778], ["Nb", "2c", 0.5, 0.5, 0], ["O", "2d", 0.5, 0, 0.5], ["O", "8l", 0, 0.218, 0.3718]], "relaxed_in": "r²SCAN", "starting_structure": "a calculated one from the Alexandria database"}, "values": {"refractive_index_at_long_wavelengths": 1.93, "electronic_permittivity": 3.71, "refractive_index_at_589_nm": 1.97, "refractive_index_at_589_nm_by_polarisation": {"along a": 1.95, "along b": 1.95, "along c": 2.03}, "birefringence_at_long_wavelengths": 0.074, "birefringence_at_589_nm": 0.08, "abbe_number": 27, "onset_of_direct_absorption_at_1_per_μm_eV": 4.87, "onset_above_band_gap_eV": 0.56, "onset_of_direct_absorption_at_10_per_μm_eV": 5.17, "direct_absorption_at_589_nm_per_μm": 0, "efficiency_of_an_ideal_solar_cell_0.5_μm_thick_by_direct_absorption_percent": 0.0}, "ground_state": {"method": "r²SCAN", "program": "dft", "energy_above_hull_meV_per_atom": 15, "magnetic_order": "none"}, "notes_on_the_results": {"notes": ["Every transition is moved up by 1.03 eV, which makes the least direct gap 4.36 eV, as in HSE06. The band gap in HSE06 is 4.31 eV, and without phonons nothing is absorbed between the two.", "The transition across r²SCAN's least direct gap, at Γ, is forbidden or nearly so: its Kane energy 2|p|²/m is under 0.01 eV. The first transition at that point whose mean Kane energy is 1 eV or more lies 0.83 eV higher.", "Direct absorption that is under 1 per μm, but can still matter in a thick piece, begins at the least direct gap of 4.36 eV.", "The polarisations' onsets lie close together: their spread, from where one reaches 1 per μm to where all do, is 0.05 eV.", "Up to 11 eV, the mean ε₂, smoothed by 0.1 eV, has peaks of 5.4 at 5.8 eV, 4.4 at 6.7 eV and 5.1 at 10.1 eV."]}, "run_times": {"this_property": ["HSE06 single point with band energies (9 atoms, 45 k-points, bands at 6 k-points): 13 s on 16 vCPUs (Intel Xeon).", "r²SCAN single point with independent-particle optics (9 atoms, 120 k-points, 60-point k-mesh for the optics, 81 bands, k·p interpolation between the k-points): 20 s on 4 vCPUs (AMD EPYC).", "r²SCAN single point with independent-particle optics (9 atoms, 120 k-points, 1 k-point for the optics, 31 empty bands): 13 s on 4 vCPUs (Intel Xeon).", "Together these used 5.7 vCPU-minutes."]}}